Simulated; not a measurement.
{"formula": "Ag2InAlSe4", "space_group": "I-4", "property": "point defect", "of": {"defect": "Ag on In's site"}, "method": {"name": "HSE06 supercell at one k-point, with the atoms held where r²SCAN+rVV10 left them after a search in PBEsol, and corrected for its size", "program": "VASP 6.6.1, with our DFT code for the band gap and the permittivities, and pydefect 0.10.1 for the correction", "known_error": "This sort of defect wasn't checked systematically, but donors' levels deeper than 0.1 eV were 0.3 eV from measured ones on average, and anion vacancies' 0.5 eV."}, "notes": ["Charges from +4 to −4 were calculated, in a supercell of 48 atoms whose images lie 11.1 Å apart. There, at one mean-value k-point, away from Γ, VASP relaxed 25 defect structures with PBEsol, and then, with r²SCAN+rVV10, the best at each charge that the defect held. A relaxation stops, often at its first step in the second functional, once it is predicted to gain under 4 meV more in the first or 8 meV in the second, and that gain is counted. One that runs out of steps may have up to 50 meV left. The size correction (after Kumagai and Oba) uses a static permittivity of 9.6 to 9.7 by axis.", "Where Ag has a partly filled d or f shell, its levels are less sure, since its structures and spins are r²SCAN's, and a hybrid too can misplace such a shell.", "Each charge's spin was chosen in PBEsol, at a k-point that splits degenerate levels, so a higher one may be the true one. Only the nearest neighbours are listed, so longer bonds may be left out.", "The remaining notes are on the crystal's structure and ground state.", "r²SCAN+rVV10 puts Cu's and Ag's filled d levels too high, so such a compound's gap is typically 0.6 to 1.1 eV too narrow, and can close."], "structure": {"cell": {"a": 6.051, "c": 11.316}, "sites": [["Ag", "2a", 0, 0, 0], ["Ag", "2c", 0, 0.5, 0.25], ["In", "2b", 0, 0, 0.5], ["Al", "2d", 0, 0.5, 0.75], ["Se", "8g", 0.2292, 0.2652, 0.632]], "relaxed_in": "r²SCAN+rVV10", "starting_structure": "a calculated one from the Materials Project"}, "values": {"host_band_gap_eV": 1.61, "stable_charges": [0, -1, -2], "transition_levels": [{"charges": "0/-1", "above_valence_band_eV": 0.51, "below_conduction_band_eV": 1.09}, {"charges": "-1/-2", "above_valence_band_eV": 1.03, "below_conduction_band_eV": 0.58}]}, "ground_state": {"method": "r²SCAN+rVV10", "program": "our DFT code", "energy_above_hull_meV_per_atom": 1, "magnetic_order": "none"}, "notes_on_the_results": {"notes": ["VASP then ran HSE06 on four of the defect's structures and on the perfect cell, with the atoms held. Those are the states that were stable in r²SCAN or might become so, and the hybrid hasn't tested any other charge. The valence-band top is the perfect cell's highest level, moved by r²SCAN's step from its k-point to the true top, and the gap of 1.6 eV is HSE06's by our DFT code.", "As the Fermi level rises through the gap, the defect's charge goes from 0 to −1, then −2. (0/−1) lies 0.51 eV above the valence-band top and 1.09 eV below the conduction-band bottom. (−1/−2) lies 1.03 eV above the valence-band top and 0.58 eV below the conduction-band bottom. No positive state was found to be stable in the gap (though +1 misses by under 0.01 eV).", "Counting from the valence-band top, the study from r²SCAN+rVV10's energies, in the same gap, has (0/−1) at 0.70 eV; (−1/−2) at 1.19 eV. Not all of that study's levels are settled.", "At a charge of −2, it has 4 Se at 2.61 Å, where In had 4 Se at 2.59 Å. At a charge of −1, with one unpaired electron and 54% of the atoms' spin on three Se and one Ag, it has 4 Se at 2.60 Å, where In had 4 Se at 2.59 Å. At a charge of 0, with two unpaired electrons and 53% of the atoms' spin on four Se and one Ag, it has 4 Se at 2.58 to 2.60 Å, where In had 4 Se at 2.59 Å."]}, "run_times": {"this_property": ["Our DFT code, r²SCAN single point, 2 runs (8 atoms): 12 s (200 k-points) and 14 s (4×4×4 k-mesh) on 4 vCPUs.", "Our DFT code, r²SCAN single point with band energies, 3 runs (8 atoms): from 7 s (5×5×5 k-mesh, bands at 4 k-points) to 13 s (4×4×4 k-mesh, bands at 3 k-points) on 4 vCPUs, summing to 31 s.", "Our DFT code, HSE06 single point with band energies (8 atoms, 75 k-points, bands at 2 k-points): 43 s on 16 vCPUs (AMD EPYC).", "Our DFT code, r²SCAN DFPT Γ-point phonons, permittivity and Born charges with their ground state (8 atoms, 5×5×5 k-mesh, 8×8×8 k-mesh for the density and further k-points of its own for the field's response): 3.4 min on 4 vCPUs (AMD EPYC).", "pydefect, finite-size charge corrections, 34 runs: 2 to 3 s each on 4 vCPUs, summing to 71 s.", "Its runs, timed or not, include those on the perfect crystal, and the semilocal search for the defect's structures."]}}